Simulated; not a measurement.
{"formula": "WNiPt6", "space_group": "I4/mmm", "property": "electric field gradients and quadrupole couplings", "method": {"name": "r²SCAN", "program": "our DFT code", "known_error": "These runs use's own PAW data, which differ from the ground state's."}, "notes": ["The gradients are for atoms at rest. Vzz is the tensor's principal value of largest size. A coupling is the size of eQVzz/h, for the isotope's tabulated quadrupole moment Q (Stone, IAEA, INDC(NDS)-0833, 2021). A site's number counts its element's sites in the structure's order.", "Spin–orbit coupling is left out, which can move the gradients at and beside W and Pt. In our tests it moved some heavy elements' by next to nothing, and Bi's in Bi₂Se₃ by over half."], "caution": "Some of these results are doubtful; see the notes after them.", "values": {"sites": {"W": {"Vzz_1e21_V_per_m2": -10.4, "asymmetry": 0.0}, "Ni": {"Vzz_1e21_V_per_m2": -5.43, "asymmetry": 0.0, "isotope": "61Ni", "quadrupole_coupling_size_MHz": 21.3, "highest_NQR_line_MHz": 10.6}, "Pt1": {"Vzz_1e21_V_per_m2": 1.88, "asymmetry": 0.0, "Vzz_axis": "along c"}, "Pt2": {"Vzz_1e21_V_per_m2": -4.85, "asymmetry": 0.55, "Vzz_axis": "at right angles to c"}}}, "structure": {"cell": {"a": 3.89, "c": 15.608}, "sites": [["W", "2a", 0, 0, 0], ["Ni", "2b", 0, 0, 0.5], ["Pt", "4e", 0, 0, 0.2531], ["Pt", "8g", 0, 0.5, 0.1156]], "relaxed_in": "r²SCAN", "starting_structure": "a calculated one from the Alexandria database"}, "ground_state": {"method": "r²SCAN", "program": "our DFT code", "energy_above_hull_meV_per_atom": 38, "magnetic_order": "none"}, "notes_on_the_results": {"notes": ["At Pt1, a coarser mesh of k-points changes the gradient by 8%.", "By Löwdin's projections in our DFT code, Pt1's d orbitals hold 9.04 electrons, and dxy + dx²−y² − (dxz + dyz)/2 − dz² is −0.06, with z along the axis of Vzz; Pt2's d orbitals hold 8.91 electrons, and dxy + dx²−y² − (dxz + dyz)/2 − dz² is −0.06, with z along the axis of Vzz. These counts move charge from anions to cations, so they compare only between sites with like neighbours, and to about 0.03 electron. A positive imbalance makes Vzz more positive, but uneven p orbitals, which aren't counted, often outweigh it.", "The gradient at Pt1 and Pt2 is what is left of large parts that cancel.", "The gradient at Ni is less sure than the known error says. In our repeats of gradients over 0.3 × 10²¹ V/m² that passed our other checks, our DFT code's and VASP's sizes differed by over a quarter at 17 of 48 sites of Ni, against 4% of the sites of most other elements.", "At W and Ni, a coarser mesh of k-points may change the gradient by up to a quarter, or by 0.04 × 10²¹ V/m² where it is small.", "We haven't compared a gradient at W, Pt1 and Pt2 with measurement, so the known error doesn't cover it."]}, "run_times": {"this_property": ["Our DFT code, r²SCAN single point with electric field gradients (8 atoms, 3,456 k-points): 70 s on 4 vCPUs (Intel Xeon).", "Our DFT code, r²SCAN single point with electric field gradients on a coarser k-mesh as a check (8 atoms, 1,600 k-points): 83 s on 4 vCPUs (Intel Xeon).", "Our DFT code, r²SCAN single point (8 atoms, 800 k-points): 25 s on 4 vCPUs (Intel Xeon).", "Together these used 12 vCPU-minutes."]}}